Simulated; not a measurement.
{"formula": "Zn2SiSe4", "space_group": "I-42m", "property": "Seebeck coefficient against doping and temperature", "of": {"carriers": "holes"}, "method": {"name": "Boltzmann equation at a constant relaxation time, on HSE06's bands with spin–orbit coupling, as our own script fitted them to its levels and r²SCAN's", "program": "The DFT code and BoltzTraP2 26.3.1", "known_error": "In our only tests with gaps over 1 eV in r²SCAN, on three oxides and TiCoSb, whose gaps reach 2.2 eV, it fell short of all 14 measured coefficients, typically by a third."}, "notes": ["BoltzTraP2 interpolated the bands from 305 k-points that symmetry leaves distinct, and misses further points near the edges by about 1 meV.", "Each mass is that of one parabolic band with as many holes and the same conductivity or Seebeck coefficient.", "The values without an axis are for grains of all orientations side by side.", "While one sign of carrier conducts, the coefficient depends on how the relaxation time changes with energy, and not on its length. The second set of values has scattering in proportion to the density of states, which in doped crystals missed measurements by more, nearly always falling short, and sometimes had the wrong sign.", "Doping only moves the Fermi level in the static crystal's bands, which is crude at 10²¹ per cm³. Phonon drag and polarons are left out, and whether the crystal can be so doped or so heated isn't calculated.", "The remaining notes are on the crystal's structure and ground state.", "The gap in r²SCAN is typically 20 to 30% too narrow, by our tests."], "caution": "Some of these results are doubtful; see the notes after them.", "values": {"net_doping_per_cm3": [1e+18, 1e+19, 1e+20, 1e+21], "seebeck_coefficient_microvolt_per_K": {"300 K": [659, 462, 272, 120], "600 K": [763, 564, 368, 180], "900 K": [801, 602, 404, 208]}, "seebeck_coefficient_with_scattering_by_density_of_states_microvolt_per_K": {"300 K": [559, 363, 179, 45], "600 K": [684, 486, 292, 124], "900 K": [757, 559, 362, 182]}, "seebeck_coefficient_by_axis_microvolt_per_K": {"a": {"300 K": [662, 464, 274, 120], "600 K": [761, 563, 366, 177], "900 K": [798, 600, 402, 205]}, "c": {"300 K": [656, 459, 269, 121], "600 K": [765, 567, 370, 184], "900 K": [805, 606, 408, 213]}}, "conductivity_over_relaxation_time_1e18_per_ohm_m_s": {"300 K": [0.027, 0.27, 2.7, 22], "600 K": [0.02, 0.2, 2.0, 18], "900 K": [0.016, 0.16, 1.6, 14]}, "conductivity_over_relaxation_time_by_axis_1e18_per_ohm_m_s": {"a": {"300 K": [0.025, 0.25, 2.4, 20], "600 K": [0.018, 0.18, 1.8, 16], "900 K": [0.014, 0.14, 1.4, 13]}, "c": {"300 K": [0.032, 0.32, 3.1, 26], "600 K": [0.024, 0.24, 2.3, 21], "900 K": [0.019, 0.19, 1.9, 17]}}, "fermi_level_below_the_valence_band_top_eV": {"300 K": [-0.12, -0.06, 0.0, 0.09], "600 K": [-0.33, -0.21, -0.09, 0.05], "900 K": [-0.55, -0.37, -0.19, 0.0]}, "conductivity_mass_in_electron_masses": {"300 K": [1.0, 1.0, 1.1, 1.3], "600 K": [1.4, 1.4, 1.4, 1.6], "900 K": [1.8, 1.8, 1.8, 2.0]}, "seebeck_mass_in_electron_masses": {"300 K": [3.6, 3.6, 3.8, 4.5], "600 K": [4.0, 4.0, 4.0, 4.0], "900 K": [3.6, 3.6, 3.6, 3.4]}, "highest_power_factor_over_relaxation_time_1e10_W_per_m_K2_s": {"300 K": 32, "600 K": 57, "900 K": 62}, "doping_at_that_power_factor_per_cm3": {"300 K": 9e+20, "600 K": 1e+21, "900 K": 1e+21}, "seebeck_coefficient_at_that_power_factor_microvolt_per_K": {"300 K": 126, "600 K": 180, "900 K": 208}, "gap_of_these_bands_eV": 3.11}, "structure": {"cell": {"a": 5.719, "c": 10.269}, "sites": [["Zn", "4d", 0, 0.5, 0.25], ["Si", "2a", 0, 0, 0], ["Se", "8i", 0.2429, 0.2429, 0.1135]], "relaxed_in": "r²SCAN", "starting_structure": "a calculated one, made by putting other elements into a structure from the Materials Project or the Crystallography Open Database and relaxing it with the learned potential PET-OMat"}, "ground_state": {"method": "r²SCAN", "program": "dft", "energy_above_hull_meV_per_atom": 12, "magnetic_order": "none"}, "notes_on_the_results": {"notes": ["The bands are r²SCAN's, corrected by a fit to HSE06's own levels at 42 k-points. Near the edges the fit misses a point that is left out of it by about 2 meV, on average.", "The bands have a gap of 3.11 eV, against a gap of 2.58 eV in r²SCAN with spin–orbit coupling.", "Within 0.3 eV of their top, the valence bands have maxima at the zone-boundary point k = (0.5, 0.5, 0) (2 valleys), at Γ (one valley, shared by 2 bands, 0.01 eV lower), at a point near k = (0.53, 0, 0) (4 valleys, in one spin–orbit branch, 0.06 eV lower) and at a point near k = (0.53, 0, 0) (4 valleys, in one spin–orbit branch, 0.11 eV lower). Here k is in the reciprocal axes of the conventional cell. Valleys with a barrier of under 15 meV between them count as one. Where the coupling parts the spins, a valley that is named for a point may lie beside it.", "The highest power factor is sought among the dopings of 10¹⁷ to 10²¹ per cm³ that give the coefficient the carriers' own sign, and leave the Fermi level within 0.5 eV of the gap. At 600 and 900 K it is still rising at one of those limits."]}, "run_times": {"this_property": ["r²SCAN+SOC single point with band energies, 4 runs (7 atoms, 75 k-points): from 11 s (bands at 30 k-points) to 35 s (bands at 147 k-points) on 16 vCPUs (AMD EPYC), summing to 85 s.", "r²SCAN+SOC single point with band energies, 2 runs (7 atoms, 75 k-points): 14 s (bands at 3 k-points) and 17 s (bands at 6 k-points) on 4 vCPUs (AMD EPYC).", "Gaussian-process model of a hybrid's correction to the bands, 3 runs: 2 to 3 s each on 4 vCPUs (Intel Xeon), summing to 7 s.", "HSE06+SOC single point with band energies, 2 runs (7 atoms, 3×3×3 k-mesh, light settings): 60 s (bands at 20 k-points) and 69 s (bands at 16 k-points) on 16 vCPUs (AMD EPYC).", "BoltzTraP2, band interpolation and Boltzmann transport (7 atoms, 14 bands, 305 irreducible k-points): 13 s on 4 vCPUs (Intel Xeon).", "BoltzTraP2, band interpolation and search for valleys (7 atoms, 14 bands, 305 irreducible k-points): 11 s on 4 vCPUs (Intel Xeon).", "Together these used 61 vCPU-minutes."]}}